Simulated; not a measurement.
{"formula": "Na2(SH)(SeH)", "space_group": "Pmc2_1", "property": "spin–orbit splittings at the band edges", "method": {"name": "r²SCAN with spin–orbit coupling", "program": "dft", "known_error": "In our tests on 11 semiconductors with no atom heavier than tellurium, r²SCAN's split-off energies were typically 5% under the measured ones (in Carrier and Wei, arXiv:cond-mat/0403409), while its gaps are usually too narrow, and its spin splittings have had only one test against measurement (Sakano et al., arXiv:1205.3005)."}, "notes": ["The bands, and so the gap, were made self-consistent with spin–orbit coupling, with no atom moved.", "Coordinates of k are in the reciprocal axes of the conventional cell.", "The remaining notes are on the crystal's structure and ground state.", "The gap in r²SCAN is typically 20 to 30% too narrow, by our tests."], "structure": {"cell": {"a": 7.401, "b": 4.289, "c": 8.915}, "sites": [["Na", "4c", 0.2557, 0.005, 0], ["H", "2a", 0, 0.3744, 0.2532], ["H", "2b", 0.5, 0.4928, 0.3361], ["Se", "2a", 0, 0.0322, 0.2497], ["S", "2b", 0.5, 0.4951, 0.487]], "relaxed_in": "r²SCAN", "starting_structure": "a calculated one, made by putting other elements into a structure from the Materials Project or the Crystallography Open Database and relaxing it with the learned potential PET-OMat"}, "values": {"r²SCAN_gap_without_the_coupling_eV": 3.25, "r²SCAN_gap_with_the_coupling_eV": 3.22, "valence_top_at": "zone-boundary point k = (0.5, 0.5, 0)", "conduction_bottom_at": "Γ", "valence_spin_splitting_meV": 0, "valence_spin_splitting_coefficient_α_eV_Å": "under 0.05", "conduction_spin_splitting_meV": 0, "conduction_spin_splitting_coefficient_α_eV_Å": "under 0.05"}, "ground_state": {"method": "r²SCAN", "program": "dft", "energy_above_hull_meV_per_atom": 7, "magnetic_order": "none"}, "notes_on_the_results": {"notes": ["Without the coupling, neither edge is a threefold level that lies clear of the other bands, so no split-off energy is given.", "Spins at the valence edge: the band's two branches lie within 1 meV of each other. Near the zone-boundary point k = (0.5, 0.5, 0) they have no splitting that is linear in k, or one with a coefficient under 0.05 eV Å.", "Spins at the conduction edge: the band's two branches lie within 1 meV of each other. Near Γ they have no splitting that is linear in k, or one with a coefficient under 0.05 eV Å. The fit gives about 0.009, which is too small to be resolved here."]}, "run_times": {"this_property": ["r²SCAN+SOC single point with band energies (12 atoms, 32 k-points, with a search for the band edges over many further k-points): 42 s on 16 vCPUs (Intel Xeon)."]}}